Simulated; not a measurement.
{"formula": "CrNi6Au", "space_group": "P4/mmm", "property": "Bader charges", "method": {"name": "r²SCAN, with Bader's analysis of the density", "program": "our DFT code", "known_error": "In our tests on over 100 crystals, our DFT code's and VASP's mean charges of an element differed by 0.01 e in the median, and by about 0.3 e at most, in perchlorates, where our DFT code's match a calculation with all the electrons."}, "notes": ["Sites are numbered by element in the order of the structure's list, and are given only where an element's atoms differ by 0.05 e or more.", "A Bader charge is not an oxidation state: in a salt it's usually smaller, and in an alloy it also counts how the atoms share the space.", "Our own script averages the atoms' charges, and gives any maximum of the density on a bond between two like atoms of a non-metal or metalloid to those atoms.", "Electrons between the atoms, as in an electride, count as an atom's unless the density has a maximum there.", "The values leave out spin–orbit coupling.", "The remaining notes are on the crystal's structure and ground state.", "r²SCAN puts the magnetic metals Cr, Fe and Co too low in energy beside many of their compounds, so one that has been made can seem unstable, most of all where that element is among its competing phases.", "r²SCAN can give a metal moments that are too large, or that the real one lacks, and can choose the wrong order."], "structure": {"cell": {"a": 3.59, "c": 7.225}, "sites": [["Cr", "1a", 0, 0, 0], ["Ni", "1c", 0.5, 0.5, 0], ["Ni", "1d", 0.5, 0.5, 0.5], ["Ni", "4i", 0, 0.5, 0.2373], ["Au", "1b", 0, 0, 0.5]], "relaxed_in": "r²SCAN", "starting_structure": "a guess, made by putting other elements into a known structure and scaling its cell"}, "values": {"mean_charges_e": {"Cr": 0.86, "Ni": -0.05, "Au": -0.57}, "charges_of_unlike_sites_e": {"Ni1": -0.23, "Ni2": 0.2, "Ni3": -0.06}, "mean_basin_volumes_Å3": {"Cr": 9.7, "Ni": 11.1, "Au": 16.8}}, "ground_state": {"method": "r²SCAN", "program": "our DFT code", "energy_above_hull_meV_per_atom": 108, "magnetic_order": "ferrimagnetic"}, "run_times": {"this_property": ["Our DFT code, r²SCAN single point with Bader charges (16 atoms, 490 k-points, spin-polarised): 60 s on 16 vCPUs (AMD EPYC)."]}}